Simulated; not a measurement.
{"formula": "HfZrSnC", "space_group": "P-3m1", "property": "optical response and colour of a metal", "method": {"name": "r²SCAN", "program": "dft", "known_error": "In our tests on 21 metals, its reflectance near 633 nm missed the measured one by 4 percentage points in the median, but by 19 to 28 in copper, TiN and AuAl₂, and in an earlier test by 38 in VN."}, "notes": ["The spectrum is that of independent particles, without local fields or spin–orbit coupling. The free electrons' damping isn't calculated, but taken as 0.1 eV. The transitions between bands are smeared by 0.1 eV, and their lifetimes, which would smooth peaks and dips, are left out.", "A reflectance is a flat surface's at normal incidence, and the colour is that of its mirror reflection in daylight. They and ε are means over polarisations. The film is free-standing and has that mean ε, and the sunlight is AM1.5G. The sphere is far smaller than the wavelength, and a value for a range is a mean over photon energy.", "The lowest plasmon is taken as the first energy at which ε₁ rises through zero with an ε₂ under 2, or under 5 if that zero is sharp. The strongest peak of energy loss can lie far higher. Over 8 eV ε₁ often grazes zero, so the plasmon can be many eV wide, and another zero could have counted. Its energy hasn't been tested against measurement."], "values": {"unscreened_plasma_energy_of_free_electrons_eV": 4.96, "least_unscreened_plasma_energy_over_polarisations_eV": 3.53, "polarisation_of_plasmon_and_onset": "across c", "lowest_plasmon_eV": 17.13, "interband_onset_eV": null, "reflectance_percent": {"450 nm": 49, "550 nm": 47, "633 nm": 47, "650 nm": 48}, "permittivity_at_633_nm": {"ε1": 3.4, "ε2": 16}, "interband_ε2": {"0.5 eV": 21, "0.75 eV": 27, "1 eV": 23, "1.25 eV": 18, "1.5 eV": 17, "2 eV": 16, "3 eV": 15, "5 eV": 12}, "colour_CIELAB": {"L*": 74, "a*": 1, "b*": -2, "C*": 2}, "sunlight_absorbed_by_an_opaque_piece_percent": 46, "daylight_through_a_10_nm_film_percent": 27, "width_of_hyperbolic_range_eV": 0.0, "absorption_of_a_small_sphere_in_water_um2_per_um3": {"400 to 700 nm": 13, "700 to 1350 nm": 6.7}, "mean_interband_ε2_from_800_to_2500_nm": 22}, "structure": {"cell": {"a": 3.35, "c": 14.562}, "sites": [["Hf", "2d", "1/3", "2/3", 0.0838], ["Zr", "2d", "1/3", "2/3", 0.4136], ["Sn", "2d", "1/3", "2/3", 0.7526], ["C", "1a", 0, 0, 0], ["C", "1b", 0, 0, 0.5]], "relaxed_in": "r²SCAN", "starting_structure": "a calculated one from the Open Quantum Materials Database"}, "ground_state": {"method": "r²SCAN", "program": "dft", "energy_above_hull_meV_per_atom": 10, "magnetic_order": "none"}, "notes_on_the_results": {"notes": ["The free electrons' plasma energy is 4.96 eV (5.5 across c and 3.5 along c). The plasmon is given for light polarised across c, where the crystal conducts best. That polarisation's ε₁ first rises through zero at 1.56 eV, but with an ε₂ of 21 that is too damped to count as a plasmon. The lowest zero that is sharp, or has little loss, is the plasmon at 17.13 eV.", "Up to 8 eV, the mean ε₂ of the transitions between bands has a local peak of 27 at 0.8 eV. For light polarised across c, the ε₂ of the transitions between bands is already over 1 at 0.3 eV, the lowest energy that is looked at, so no onset is given. A clear window, in which it stays under 1 just above the plasmon, is looked for only where the plasmon lies under 5 eV.", "At 633 nm, by axis, ε is 1.0 + 18i across c and 8.1 + 12i along c. Depending on the polarisation, it reflects 51% across c and 40% along c, a contrast of 12 points by the unrounded values.", "The absorption of a small sphere of it in water has no strong, clear peak between 0.5 and 5 eV, but rises to 46 μm² per μm³ by 5 eV. The sphere's plasmon needs ε₁ near −3.5 and a small ε₂.", "From 2.89 eV to 4.99 eV, ε₁ is negative for one polarisation and positive for another, and that is the widest of several such stretches. But to count as hyperbolic it has to be larger in size than ε₂ in both, and no such range is 0.05 eV wide. Within that stretch it comes nearest at 4.28 eV, where ε is −2.1 + 10i across c and 6.5 + 12i along c."]}, "run_times": {"this_property": ["r²SCAN single point with independent-particle optics (8 atoms, 441 k-points, 121 bands, k·p interpolation between the k-points): 90 s on 4 vCPUs (Intel Xeon)."]}}